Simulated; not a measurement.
{"formula": "K2FeGe3Se8", "space_group": "P2_1", "property": "relaxed structure and ground state", "method": {"name": "PBE", "program": "VASP 6.6.1", "in_general": "The crystal is relaxed with density functional theory in VASP, a plane-wave PAW code, using PBE, a GGA functional, with spin. DFT starts from a learned potential's guess (PET-MAD or PET-OMat) where that lies near the starting structure, and from the starting structure too where the guess goes far. A few collinear magnetic orders are tried wherever a moment survives, and the relaxation keeps the starting symmetry unless such an order lowers it. All this is at 0 K, for perfectly ordered crystals, without zero-point energy, spin–orbit coupling, a Hubbard U or long-range dispersion forces. VASP gives the energies, forces and stresses, and our own optimiser moves the atoms and the cell, with the stress corrected for the finite cutoff."}, "structure": {"cell": {"a": 7.551, "b": 12.924, "c": 17.879, "beta": 97.01}, "sites": [["K", "2a", 0.2137, 0, 0.0789], ["K", "2a", 0.2313, 0.608, 0.5725], ["K", "2a", 0.2535, 0.666, 0.2014], ["K", "2a", 0.2402, 0.9551, 0.6961], ["Fe", "2a", 0.0086, 0.3156, 0.0927], ["Fe", "2a", 0.4501, 0.8084, 0.3864], ["Ge", "2a", 0.0434, 0.2875, 0.6004], ["Ge", "2a", 0.2472, 0.2687, 0.9297], ["Ge", "2a", 0.2746, 0.2474, 0.2671], ["Ge", "2a", 0.2762, 0.3499, 0.4316], ["Ge", "2a", 0.3119, 0.373, 0.772], ["Ge", "2a", 0.4845, 0.8328, 0.8906], ["Se", "2a", 0.0093, 0.8743, 0.5237], ["Se", "2a", 0.0346, 0.1786, 0.1872], ["Se", "2a", 0.0379, 0.7374, 0.0337], ["Se", "2a", 0.0586, 0.4337, 0.6882], ["Se", "2a", 0.2142, 0.6834, 0.3902], ["Se", "2a", 0.2236, 0.9378, 0.8914], ["Se", "2a", 0.2331, 0.4259, 0.3056], ["Se", "2a", 0.2501, 0.435, 0.1003], ["Se", "2a", 0.2681, 0.193, 0.8058], ["Se", "2a", 0.2943, 0.4473, 0.8958], ["Se", "2a", 0.3097, 0.172, 0.3929], ["Se", "2a", 0.3112, 0.1875, 0.6078], ["Se", "2a", 0.4058, 0.9051, 0.2667], ["Se", "2a", 0.435, 0.7294, 0.7737], ["Se", "2a", 0.4832, 0.9272, 0.4936], ["Se", "2a", 0.4928, 0.1981, 0.0122]], "relaxed_in": "PBE", "starting_structure": "a calculated one from the Materials Project", "before_relaxation": {"space_group": "P2_1", "cell": {"a": 7.582, "b": 12.625, "c": 17.846, "beta": 95.96}, "sites": [["K", "2a", 0.2229, 0, 0.0796], ["K", "2a", 0.2371, 0.6272, 0.5769], ["K", "2a", 0.2416, 0.6771, 0.2055], ["K", "2a", 0.258, 0.961, 0.6949], ["Fe", "2a", 0.0072, 0.3177, 0.0915], ["Fe", "2a", 0.4475, 0.8212, 0.3933], ["Ge", "2a", 0.0466, 0.2978, 0.5969], ["Ge", "2a", 0.2521, 0.2724, 0.9267], ["Ge", "2a", 0.2663, 0.2475, 0.2649], ["Ge", "2a", 0.2718, 0.3609, 0.4273], ["Ge", "2a", 0.3112, 0.3852, 0.7688], ["Ge", "2a", 0.4876, 0.8374, 0.8935], ["Se", "2a", 0.0084, 0.8927, 0.5247], ["Se", "2a", 0.0278, 0.1772, 0.1863], ["Se", "2a", 0.0289, 0.7333, 0.034], ["Se", "2a", 0.0569, 0.4449, 0.6875], ["Se", "2a", 0.2132, 0.6924, 0.3937], ["Se", "2a", 0.2235, 0.943, 0.8922], ["Se", "2a", 0.2246, 0.4322, 0.2998], ["Se", "2a", 0.2452, 0.4403, 0.0973], ["Se", "2a", 0.2774, 0.1991, 0.8014], ["Se", "2a", 0.2897, 0.4571, 0.894], ["Se", "2a", 0.2993, 0.1762, 0.3925], ["Se", "2a", 0.3161, 0.1976, 0.6], ["Se", "2a", 0.4106, 0.922, 0.2736], ["Se", "2a", 0.4441, 0.7281, 0.7779], ["Se", "2a", 0.4829, 0.9402, 0.5033], ["Se", "2a", 0.4987, 0.2022, 0.0069]]}}, "values": {"volume_Å3_per_atom": 30.92, "density_g_per_cm3": 3.77, "formation_energy_eV_per_atom": -0.538, "band_gap_eV": 0.2, "least_direct_gap_eV": 0.28, "magnetic_order": "antiferromagnetic", "net_spin_moment_μB_per_formula_unit": 0.0, "largest_atomic_spin_moment_μB": 3.12}, "notes_on_the_results": {"notes": ["Relaxed K₂FeGe₃Se₈: space group P2_1, 56 atoms in the primitive cell, 30.92 Å³ per atom, 3.77 g/cm³", "Neighbours: K1 has 8 Se at 3.40 to 4.02 Å [2 more Se at 4.53 to 4.59 Å]. K2 has 7 Se at 3.39 to 4.05 Å [1 more Se at 4.29 Å]. K3 has 7 Se at 3.36 to 3.94 Å and 1 Fe at 3.92 Å [2 more Se at 4.45 to 4.50 Å]. K4 has 7 Se at 3.47 to 4.00 Å [1 more Se at 4.27 Å]. Fe1 and Fe2 have 4 Se at 2.38 to 2.47 Å [FeSe₄ tetrahedron, angles 97 to 116°]. Ge1, Ge2, Ge3, Ge4, Ge5 and Ge6 have 4 Se at 2.34 to 2.48 Å [GeSe₄ tetrahedron, angles 97 to 118°]. Se1, Se7 and Se9 have 2 Ge at 2.41 to 2.48 Å (82 to 101° apart) and 3 K at 3.51 to 4.00 Å. Se2, Se8, Se12 and Se15 have 1 Ge at 2.34 to 2.39 Å, 1 Fe at 2.38 to 2.44 Å (Ge–Se–Fe 98 to 106°) and 1 K at 3.40 to 3.49 Å. Se3 has 1 Ge at 2.36 Å, 1 Fe at 2.46 Å (Ge–Se–Fe 99°) and 3 K (1 at 3.36, 1 at 3.70 and 1 at 4.02 Å). Se4, Se11 and Se16 have 2 Ge at 2.40 to 2.45 Å (83 to 98° apart) and 1 K at 3.42 to 3.61 Å. Se5, Se6 and Se13 have 1 Ge at 2.36 to 2.39 Å, 1 Fe at 2.40 to 2.47 Å (Ge–Se–Fe 98 to 104°) and 2 K at 3.39 to 3.70 Å. Se10 has 2 Ge at 2.42 and 2.43 Å (83° apart) and 2 K at 3.75 and 3.98 Å. Se14 has 2 Ge at 2.41 and 2.47 Å (99° apart) and 2 K at 3.48 and 4.05 Å. The shortest Ge–Ge distance is 3.22 Å and Fe–Ge 3.61 Å.", "DFT ends in this structure both from the starting structure and from a learned potential's guess.", "Formation energy: −0.538 eV per atom, from bcc K (space group Im-3m), ferromagnetic bcc Fe (space group Im-3m), Ge (space group Fd-3m) and trigonal Se (space group P3_121).", "Magnetism: undecided, since a doubled cell would be over our limit of 80 atoms, and so spins that are one cell apart couldn't be opposed, as in Fe–Fe pairs at 7.55 Å. The results here are for the lowest order that was found without doubling the cell, which is antiferromagnetic, with no net moment. Spins are opposed in all of the Fe1–Fe1 pairs at 7.26 Å and in none at 7.55 Å. The spins form alternating (110) layers, 3.0 to 3.5 Å apart. The moments within atomic spheres, whose radii are about 0.4 of each atom's shortest bond and so grow with it, are Fe1 ±3.12, Fe2 ±3.12, Se2 ±0.06, Se3 ±0.05, Se5 ±0.05, Se6 ±0.05, Se8 ±0.07, Se12 ±0.07, Se13 ±0.06, Se15 ±0.06 μB. With these spins parallel, the net moment is 4.00 μB per formula unit, which counts the spin outside the spheres too.", "This is the lowest state found from five collinear starts. On the structure relaxed from parallel spins, rougher runs with fewer k-points give the states these energies in meV per Fe, by the share of pairs that are opposed: this order (all of Fe1–Fe1 at 7.26 Å and none of Fe1–Fe2 at 8.66 Å), −5.1; none of Fe1–Fe1 at 7.26 Å and all of Fe1–Fe2 at 8.66 Å, −5.0; all of Fe1–Fe1 at 7.26 Å and all of Fe1–Fe2 at 8.66 Å, −3.5; parallel, 0. With the full k-points, and relaxed only where that promised a gain, this state lies 4.9 meV per Fe below parallel spins. Relaxing this order promised next to no gain, so its structure is the one to which the parallel start relaxed. The list leaves out the state without moments, which lies at +1490.", "Band gap (PBE): 0.20 eV, indirect, from the zone-boundary point k = (0.5, 0, −0.5) to the zone-boundary point k = (0, 0.5, 0). The least direct gap is 0.28 eV, at the zone-boundary point k = (0.5, 0, −0.5). Here k is in the reciprocal axes of the conventional cell."]}, "run_times": {"this_calculation": ["The learned potential PET-OMat, first guess at the structure, which DFT may not use (56 atoms): 21 s on 4 vCPUs (AMD EPYC).", "VASP, PBE single point, 12 runs (56 atoms): from 11 min (4 k-points, spin-polarised, light settings) to 3.0 h (16 k-points, spin-polarised) on 32 vCPUs, summing to 13 h.", "The learned potential PET-OMat, finite-difference Hessian to precondition DFT's relaxation, 2 runs (56 atoms): 26 to 31 s each on 4 vCPUs (AMD EPYC).", "VASP, PBE relaxation, 2 runs (56 atoms, spin-polarised): 2.1 h (4 k-points, 5 steps) and 3.3 h (16 k-points, 4 steps) on 32 vCPUs (AMD EPYC).", "VASP, PBE single point with band energies (56 atoms, 16 k-points, bands at 130 k-points, spin-polarised): 7.5 h on 32 vCPUs (Intel Xeon).", "Together these used 818 vCPU-hours."]}}